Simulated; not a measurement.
{"formula": "BaO2", "space_group": "C2/c", "property": "orbital make-up of the electronic states", "method": {"name": "r²SCAN, with Löwdin's projections of the states", "program": "our DFT code", "known_error": "In our tests on 61 crystals, our DFT code and VASP agreed within 0.05 eV on a centre and 1 point on a share nine times in ten, but another choice of orbitals often changes a share by 10 to 60% of itself, and typically moves a centre by 0.1 eV, or by 0.3 for an early metal's d and 0.7 for a metal's p."}, "notes": ["Our DFT code projects the states on free atoms' orbitals, made orthogonal by Löwdin's method, and our own script averages over energy, so counts and shares are approximate.", "A shell's centre is the mean energy of the middle 80% of its filled states, over all its element's atoms, and its marks are the means around their 10% and 90% points. Its count includes its share of the bonds, so a formally empty shell has one too.", "What a shell has below the lowest energy that is counted, as in the 2s bands of N, O and F, is left out, so its count can be short.", "Energies are from the valence-band top, and states are counted down to −12 eV, or −17 for Ba 5p. A shell may have gaps between its marks, so its centre is a mean and needn't be a level. Weight in a distant band can pull a mark far out, and the centre too.", "The shares of the highest filled and the lowest empty state are means over any states that are degenerate with them. Those within 0.3 eV can differ, since a flatter band nearby can outweigh that state.", "The rest of the states lies in shells that aren't named, such as most elements' outer s, or in no orbital, as between the atoms. Most metals' empty p shells aren't projected on, so their neighbours' counts and shares take in part of that weight.", "The empty d shell of Ba is projected on for the shares, and not for the counts.", "The d shell of Ba is wide enough to take in part of the neighbours' states, so its weight in the filled states can be too high.", "These states are calculated without spin–orbit coupling, which would split Ba 5p.", "The remaining notes are on the crystal's structure and ground state.", "The gap in r²SCAN is typically 20 to 30% too narrow, by our tests."], "structure": {"cell": {"a": 6.978, "b": 4.308, "c": 6.764, "beta": 101.95}, "sites": [["Ba", "4e", 0, 0.1712, 0.25], ["O", "8f", 0.1882, 0.371, 0.9433]], "relaxed_in": "r²SCAN", "starting_structure": "a calculated one from the Alexandria database"}, "values": {"filled_shells": {"Ba 5p": {"electrons_per_atom": 5.9, "centre_eV": -11.54, "lower_mark_eV": -12.1, "upper_mark_eV": -10.0}, "O 2p": {"electrons_per_atom": 4.7, "centre_eV": -3.09, "lower_mark_eV": -5.6, "upper_mark_eV": -0.3}}, "shares_within_0.3_eV_of_the_valence_band_top_percent": {"O 2p": 96, "Ba 5d": 2, "the rest": 2}, "shares_within_0.3_eV_of_the_conduction_band_bottom_percent": {"Ba 5d": 87, "O 2p": 5, "the rest": 8}, "shares_of_the_highest_filled_state_percent": {"O 2p": 98, "Ba 5d": 1, "the rest": 1}, "shares_of_the_lowest_empty_state_percent": {"Ba 5d": 92, "O 2p": 1, "the rest": 7}}, "ground_state": {"method": "r²SCAN", "program": "our DFT code", "energy_above_hull_meV_per_atom": 32, "magnetic_order": "none"}, "notes_on_the_results": {"notes": ["The highest energy at which Ba 5p holds most of the states is −10.93 eV, and the next band begins 5.00 eV above that.", "The remaining notes are on the crystal's structure and ground state.", "The crystal lies 32 meV per atom above another structure of this formula, a measured one (COD 9013413) in space group I4/mmm."]}, "run_times": {"this_property": ["Our DFT code, r²SCAN single point with density of states, 2 runs (6 atoms, 196 k-points, 2,025-point k-mesh for the density of states): 10 s each on 16 vCPUs (AMD EPYC).", "Of these, the runs added for the analysis of the shells (methods run: r²SCAN) used 2.7 vCPU-minutes.", "Of these, the runs added for the analysis of the band edges (methods run: r²SCAN) used 2.7 vCPU-minutes.", "A calculation may also rest on runs that weren't added for it."]}}